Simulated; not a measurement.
{"film": "amorphous Ga–Zn oxide (Ga:Zn = 1:2)", "defect": "one or two trapped holes", "method": "Plane-wave PAW DFT in our DFT code, at the one k-point (¼, ¼, ¼) and at the film's own fixed lattice. r²SCAN found the structures, with the middle of a smooth cutoff at 330 eV in the searches and then at 540 eV. HSE06, DD-PBE0 and HISS are single points at those structures, at 510 eV. DD-PBE0 has 1/ε∞ = 0.302 of exact exchange, by the film's calculated ε∞, and HISS is a double range-separated hybrid. An even number of electrons was relaxed without spin, and then tested for a lower magnetic state in r²SCAN, but not in the hybrids. \"HSE06, relaxed\" is no single point, but has each structure converged again in HSE06. At each charge DFT relaxed starting structures about the site. Where a first round of those gave a form of the wanted sort, with an even number of electrons, a learned potential proposed more. The lowest form of that sort was taken, which needn't be the lowest in the cell. Where hops were searched, it then settled, step by step, into any lower minimum that it reaches with its charge kept, either over less than 0.2 eV or, if that minimum is no hop away, by a way no higher than its lowest hop. The film wasn't annealed about it. No atom comes or goes, and charge 0 is the perfect film. At +2 two O are bonded, as a peroxide. The first starts lay within about 3.5 Å of the chosen O, and were followed wherever they relaxed to. At +1 one hole is trapped, within 4.2 Å of the chosen O, and may lie on other atoms. A single hole counts as trapped if two atoms have at least 0.45 of its spin in r²SCAN, by Hirshfeld's moments. r²SCAN tends to spread a hole, and to distort the film too little about it. It may find none where a hybrid would, and the hybrids' single points may bind one too weakly. That, or a missed form, would make the correlation energy U too low. So a hole was also relaxed in HSE06 directly, with the metals pushed back from one O near the defect, and the spin set there. It began from r²SCAN's lowest minimum, or from the form with no hole, and r²SCAN's starts may include its result. In \"HSE06, relaxed\", levels and comparisons between sites take the lower of the two forms, unless that hole went over 4.2 Å away. Where it's over 0.1 eV the lower, those comparisons leave out the other methods' values that involve this charge, as a film's means always do. They leave out those values in every method where HSE06's hole didn't stay at the defect, and r²SCAN's lies over 0.2 eV above one that spread or went elsewhere. A formation energy has the Fermi level at the same method's conduction edge and has Kumagai and Oba's correction for a charge's images. A level (q/q′) is the Fermi level at which those charges' lowest forms tie. Unless they say otherwise, levels are counted from the same method's conduction edge in the perfect cell, with its atoms at rest, so a positive one is in the band. The valence edge is that cell's highest filled level, and a level under it means that the holes would rather be in the band. Two charges' forms may lie at different places, and what is calculated from both then includes the energy of that move. A site that has no such form, as one that traps nothing, has no value. Two sites that lead to one form count once. Each quantity is over the sites that have it in all the methods shown, if there are at least four, and a method that lacks over a fifth of its sites isn't shown. Any groups are by the metals about the defect's anion, or for a level or a filling about the O that was taken out.", "film's_making": "The film is modelled by 7 cubic, periodic and stoichiometric cells of 156 atoms, with no surface and no hydrogen of their own. A learned potential cooled each from a melt, at 30 K/ps from 1,900 to 700 K, at no pressure. Most compositions were cooled more slowly, but those like this one then tend to crystallise. 1 more of this film's cells was dropped for beginning to crystallise. r²SCAN relaxed the cells to zero pressure, though a cube keeps a shear stress of about 1 GPa, and aged them: it put a vacancy (neutral, and +2) or a proton at each O, or a hydride beside each metal atom, relaxed, undid that and relaxed again, and kept any form that was over 0.04 eV lower with no O–O or metal–metal bond. A wider search can still find lower ones. A sputtered or ALD film isn't made so, and its structure may differ.", "known_errors": {"levels": "At 30 sites of ten such defects in three compositions, r²SCAN's search was repeated with up to twice the starts and other random shakes. Of their 55 forms, 51 kept their energy within 0.05 eV. The other four differed by 0.3 to 0.5 eV (20 to 35% of r²SCAN's mean gap), two each way, so a search can miss a lower form. In cells four times as large, relaxed again in r²SCAN at the lower cutoff and with no new search, 55 formation energies moved by 0.13 eV, and 39 levels by 0.12 (root mean squares; both about 9% of that gap). Those of charged added O, of two holes and of two trapped electrons moved by up to 0.5. One lone hole spread further there. At the same structures, 16 r²SCAN levels differed in VASP by 0.04 eV, and 47 formation energies by 0.08 (root mean squares; 3 and 6% of that gap). From each method's conduction edge, 27 two-electron levels of added O, and of N, F or Cl in an O's place, lay on average 0.60 eV higher in r²SCAN than in the RPA with G₀W₀'s edge, and 0.42 higher in HSE06 (20 and 14% of G₀W₀'s gap). DD-PBE0's and HISS's differed from the RPA's by 2 and 4% of it (root mean squares)."}, "lab_check": {"levels": "No energy or level of this defect in an amorphous film was compared with a measurement, so those and their trends with composition are unchecked. We found no sound measured energy of a peroxide of In, Ga or Zn. In crystals, the enthalpies of making Li₂O₂, SrO₂ and BaO₂ from their metals' oxides and O₂ were compared with measured ones, at 298 K and with r²SCAN's harmonic modes. HSE06's were too high by 0.29 eV for each added O (a root mean square; 49% of their size), which misses our bar of 0.2 eV, DD-PBE0's by 49%, HISS's by 41% and r²SCAN's by 27%. HSE06's changes between metals were off by 17% of the measured changes, within our bar of 50%. In crystalline β-Ga₂O₃ a spin resonance is put down to a hole that traps itself on one O, though that is disputed. r²SCAN's search found none there, which is a miss. HSE06's direct relaxation was added after that, and so doesn't count, but traps one, with its level 0.14 eV (3% of the gap) over the valence edge. HSE06's gap of amorphous InGaZnO₄ is 21% under measured ones, and DD-PBE0's and HISS's are 8 to 9% over."}, "density_g/cm³": 5.14, "sites": "7 in 7 cells, each an O that was chosen for having the largest share of its cell's highest filled level in r²SCAN", "of_which_are_in_a_lower_form_of_their_cell,_to_which_the_defect_led,_and_needn't_be_typical": 1, "mean_gap_eV": {"r²SCAN": 1.51, "HSE06": 2.73, "DD-PBE0": 3.95, "HISS": 3.63, "HSE06, relaxed": 2.76}, "sites_with_a_form_from_r²SCAN's_search,_by_charge": {"+2": 7, "+1": 4}, "the level (+2/0) from the conduction edge, in eV": {"sites": 7, "mean": {"r²SCAN": -1.9, "HSE06": -2.16, "DD-PBE0": -2.68, "HISS": -2.58, "HSE06, relaxed": -2.17}, "standard_deviation": {"r²SCAN": 0.24, "HSE06": 0.27, "DD-PBE0": 0.28, "HISS": 0.31, "HSE06, relaxed": 0.27}, "least": {"r²SCAN": -2.15, "HSE06": -2.46, "DD-PBE0": -2.98, "HISS": -2.9, "HSE06, relaxed": -2.46}, "most": {"r²SCAN": -1.56, "HSE06": -1.79, "DD-PBE0": -2.27, "HISS": -2.06, "HSE06, relaxed": -1.79}}, "the level (+2/+1) from the conduction edge, in eV": {"sites": 6, "mean": {"HSE06, relaxed": -2.05}, "standard_deviation": {"HSE06, relaxed": 0.49}, "least": {"HSE06, relaxed": -2.72}, "most": {"HSE06, relaxed": -1.49}}, "the level (+1/0) from the conduction edge, in eV": {"sites": 6, "mean": {"HSE06, relaxed": -2.41}, "standard_deviation": {"HSE06, relaxed": 0.14}, "least": {"HSE06, relaxed": -2.62}, "most": {"HSE06, relaxed": -2.2}}, "the level (+2/0) over the valence edge, in eV": {"sites": 7, "mean": {"r²SCAN": -0.39, "HSE06": 0.57, "DD-PBE0": 1.27, "HISS": 1.05, "HSE06, relaxed": 0.59}, "standard_deviation": {"r²SCAN": 0.26, "HSE06": 0.29, "DD-PBE0": 0.3, "HISS": 0.31, "HSE06, relaxed": 0.29}, "least": {"r²SCAN": -0.82, "HSE06": 0.1, "DD-PBE0": 0.81, "HISS": 0.6, "HSE06, relaxed": 0.13}, "most": {"r²SCAN": -0.11, "HSE06": 0.85, "DD-PBE0": 1.54, "HISS": 1.34, "HSE06, relaxed": 0.87}}, "the level (+2/+1) over the valence edge, in eV": {"sites": 6, "mean": {"HSE06, relaxed": 0.74}, "standard_deviation": {"HSE06, relaxed": 0.57}, "least": {"HSE06, relaxed": -0.13}, "most": {"HSE06, relaxed": 1.3}}, "the level (+1/0) over the valence edge, in eV": {"sites": 6, "mean": {"HSE06, relaxed": 0.38}, "standard_deviation": {"HSE06, relaxed": 0.13}, "least": {"HSE06, relaxed": 0.16}, "most": {"HSE06, relaxed": 0.52}}, "the correlation energy U, which is the second electron's level less the first's, in eV": {"sites": 6, "mean": {"HSE06, relaxed": -0.36}, "standard_deviation": {"HSE06, relaxed": 0.55}, "least": {"HSE06, relaxed": -0.95}, "most": {"HSE06, relaxed": 0.52}}, "the formation energy at charge +2, in eV": {"sites": 7, "mean": {"r²SCAN": 3.79, "HSE06": 4.33, "DD-PBE0": 5.36, "HISS": 5.16, "HSE06, relaxed": 4.33}, "standard_deviation": {"r²SCAN": 0.47, "HSE06": 0.54, "DD-PBE0": 0.56, "HISS": 0.61, "HSE06, relaxed": 0.54}, "least": {"r²SCAN": 3.12, "HSE06": 3.58, "DD-PBE0": 4.53, "HISS": 4.13, "HSE06, relaxed": 3.59}, "most": {"r²SCAN": 4.31, "HSE06": 4.91, "DD-PBE0": 5.96, "HISS": 5.81, "HSE06, relaxed": 4.92}}, "the formation energy at charge +1, in eV": {"sites": 6, "mean": {"HSE06, relaxed": 2.41}, "standard_deviation": {"HSE06, relaxed": 0.14}, "least": {"HSE06, relaxed": 2.2}, "most": {"HSE06, relaxed": 2.62}}}